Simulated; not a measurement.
{"property": "how strain changes a point defect's energies", "host": "WC-type TaN", "formula": "TaN", "defect": "Ag on a site of Ta", "symbol": "Ag_Ta", "method": "Plane-wave PAW DFT, in a supercell of 96 sites with 5×5×4 k-points, Methfessel–Paxton smearing of 0.2 eV and the defect's own symmetry, at 0 K and without vibrations, dispersion or spin–orbit coupling. It started on that site and was rattled and relaxed, and no other site was searched. PBEsol relaxed the atoms to 0.005 eV/Å without strain, and to 0.01 at each strain of the series. r²SCAN and RPBE each moved the atoms again, without strain. Each method has its own lattice and elastic constants, and its cutoff's middle is 510 eV in PBEsol, 570 eV in r²SCAN and 510 eV in RPBE. Each relaxed cell was searched for lower electronic states of that symmetry. A strained one starts from the unstrained structure and magnetic order, so another form may come lower under strain. Dipoles come from the stress less the perfect supercell's, averaged over the defect's own symmetry.", "known_error": "On about 4×4×4 k-points the main method (PBEsol, or RPBE in Fe, Co and Ni) missed 63 measured volumes of solutes and vacancies in elemental metals by just over 25% of their mean size on average, with every clear sign right, which narrowly fails a mark that was set beforehand. It was worst in iron and for both vacancies that were checked, whose contractions came out about twice the measured ones. No compound was checked. The series' departures from straight lines depend on the k-mesh, and are unsure.", "definitions": "Strain and stress are positive in tension. The conventional cell's a lies along x and its b in the plane of x and y, and tensors are listed as xx, yy, zz, yz, xz and xy. The elastic dipole is minus the formation energy's slope in the strain, with the atoms' chemical potentials fixed. The relaxation volume is that energy's slope in the pressure, where 1 Å³ is 6.24 meV/GPa. It's the crystal's change of volume at a fixed number of sites. An atom's listed neighbours are only its nearest, and may leave out bonds that are over about a tenth longer. Under biaxial strain the crystal is a film on the named plane with a free face, and under uniaxial stress a bar along the named direction with free sides, both by linear elasticity.", "notes": ["In this host the slopes under biaxial strain or uniaxial stress may depend on the k-mesh. In three of eight repeats on a finer k-mesh in non-cubic metals, a single defect's slope under biaxial strain or uniaxial stress moved by 12 to 17%, while its volume held."], "host_crystal": {"space_group": "P-6m2", "a_b_c_Å": {"PBEsol": [2.924, 2.924, 2.871], "r²SCAN": [2.936, 2.936, 2.885], "RPBE": [2.964, 2.964, 2.913]}, "volume_per_atom_Å3": {"PBEsol": 10.63, "r²SCAN": 10.77, "RPBE": 11.08}, "bulk_modulus_GPa": {"PBEsol": 359, "r²SCAN": 356, "RPBE": 319}, "elastic_constants_in_PBEsol_GPa": {"C11": 666, "C12": 216, "C13": 156, "C33": 852, "C44": 254, "C66": 225}}, "structure_in_PBEsol": {"point_group_within_0.04_Å": "-6m2", "in_words": "One Ag has 6 N at 2.38 Å, and lies on a site of Ta, which in the perfect crystal has 6 neighbours at a mean 2.22 Å.", "nearest_atoms_Å": ["Ag 0.00 0.00 0.00", "N 0.00 1.83 -1.52", "N 1.58 -0.92 -1.52", "N -1.58 -0.92 -1.52", "N 0.00 1.83 1.52", "N 1.58 -0.92 1.52", "N -1.58 -0.92 1.52"]}, "Bader_charges_and_volumes_in_PBEsol": "Ag +0.20 e and 13.7 Å³; the perfect host's N -1.57 e and 9.6 Å³; the perfect host's Ta +1.57 e and 11.6 Å³", "elastic_dipole_eV": {"PBEsol": [8.1, 8.1, -2.5, 0.0, 0.0, 0.0], "r²SCAN": [8.8, 8.8, -2.2, 0.0, 0.0, 0.0], "RPBE": [9.0, 9.0, -1.4, 0.0, 0.0, 0.0]}, "relaxation_volume_Å3": {"PBEsol": 2.2, "r²SCAN": 2.5, "RPBE": 3.0}, "slopes_of_the_formation_energy": {"meV_per_%_of_biaxial_strain": {"(0 0 1)": {"PBEsol": -170, "r²SCAN": -183, "RPBE": -185}}, "meV_per_%_of_strain_under_uniaxial_stress": {"[1 0 0]": {"PBEsol": -60, "r²SCAN": -65, "RPBE": -66}}}, "agreement_of_the_methods": "Each of the defect's volumes and slopes has 3 methods. Of the 3 that aren't close to zero, they agree on every sign, and their range is a median 8% of the largest size.", "series_in_PBEsol": {"hydrostatic_pressure": {"volume_change_%": [-1.5, 0.0, 1.5], "pressure_GPa": [5.57, 0.0, -5.19], "defect": {"change_in_formation_energy_meV": [72, 0, -78], "mean_distance_from_Ag_to_its_6_nearest_N_Å": [2.363, 2.379, 2.395]}}, "biaxial_strain_on_(0 0 1)": {"strain_%": [-2.0, -1.0, 0.0, 1.0, 2.0], "stress_GPa": [-17.87, -8.59, 0.0, 7.93, 15.24], "volume_change_per_unit_strain": 1.63, "defect": {"change_in_formation_energy_meV": [315, 164, 0, -177, -367], "mean_distance_from_Ag_to_its_6_nearest_N_Å": [2.349, 2.364, 2.379, 2.394, 2.41]}}, "uniaxial_stress_along_[1 0 0]": {"strain_%": [-1.0, 0.0, 1.0], "stress_GPa": [-6.01, 0.0, 5.63], "volume_change_per_unit_strain": 0.58, "defect": {"change_in_formation_energy_meV": [66, 0, -54], "mean_distance_from_Ag_to_its_6_nearest_N_Å": [2.374, 2.379, 2.384]}}}, "run_times": ["PBEsol relaxation, in the DFT code (96 atoms): 68 s on 32 vCPUs (Intel Xeon).", "PBEsol relaxation and search for lower states of the perfect supercell, in the DFT code (96 atoms): 102 s on 32 vCPUs (AMD EPYC).", "PBEsol relaxation and search for lower states, in the DFT code (96 atoms): 312 s on 32 vCPUs (AMD EPYC).", "PBEsol relaxations and searches for lower states under strain of the perfect supercell, in the DFT code, 3 runs (96 atoms): 244 to 500 s each on 32 vCPUs (AMD EPYC).", "PBEsol relaxations and searches for lower states under strain, in the DFT code, 3 runs (96 atoms): 1,009 to 3,864 s each on 32 vCPUs (AMD EPYC, Intel Xeon).", "r²SCAN relaxation and search for lower states of the perfect supercell, in the DFT code (96 atoms): 177 s on 32 vCPUs (AMD EPYC).", "r²SCAN relaxation and search for lower states, in the DFT code (96 atoms): 900 s on 32 vCPUs (Intel Xeon).", "RPBE relaxation and search for lower states of the perfect supercell, in the DFT code (96 atoms): 99 s on 32 vCPUs (AMD EPYC).", "RPBE relaxation and search for lower states, in the DFT code (96 atoms): 292 s on 32 vCPUs (AMD EPYC)."]}